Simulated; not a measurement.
{"formula": "CuInI2Br2", "space_group": "P1", "property": "spin–orbit splittings at the band edges", "method": {"name": "r²SCAN with spin–orbit coupling", "program": "dft", "known_error": "In our tests on 11 semiconductors with no atom heavier than tellurium, r²SCAN's split-off energies were typically 5% under the measured ones (in Carrier and Wei, arXiv:cond-mat/0403409), while its gaps are usually too narrow, and its spin splittings have had only one test against measurement (Sakano et al., arXiv:1205.3005)."}, "notes": ["The bands, and so the gap, were made self-consistent with spin–orbit coupling, with no atom moved.", "Coordinates of k are in the reciprocal axes of the conventional cell.", "The remaining notes are on the crystal's structure and ground state.", "r²SCAN binds monovalent Cu in halides too weakly against divalent Cu and the metal, by 0.3 to 0.5 eV for each Cu atom in our tests against measurement. So it makes the real CuCl, CuBr and CuI unstable, and halides with less Cu too stable.", "r²SCAN+rVV10 puts Cu's and Ag's filled d levels too high, so such a compound's gap is typically 1 to 2 eV too narrow, and can close."], "structure": {"cell": {"a": 5.871, "b": 5.887, "c": 7.056, "alpha": 113.58, "beta": 113.08, "gamma": 90.26}, "sites": [["Cu", "1a", 0, 0, 0], ["In", "1a", 0.7554, 0.2379, 0.4997], ["I", "1a", 0.1553, 0.6346, 0.7613], ["I", "1a", 0.363, 0.3848, 0.2356], ["Br", "1a", 0.6305, 0.1104, 0.7576], ["Br", "1a", 0.877, 0.8633, 0.2388]], "relaxed_in": "r²SCAN+rVV10", "starting_structure": "a calculated one from the Open Quantum Materials Database"}, "values": {"r²SCAN_gap_without_the_coupling_eV": 1.54, "r²SCAN_gap_with_the_coupling_eV": 1.47, "valence_top_at": "near k = (0.02, 0.02, 0.02)", "conduction_bottom_at": "near k = (0, 0, 0.02)", "valence_split_off_energy_eV": 0.19, "valence_spin_splitting_meV": 16, "valence_spin_splitting_coefficient_α_eV_Å": 0.19, "conduction_spin_splitting_meV": 14, "conduction_spin_splitting_coefficient_α_eV_Å": 0.33}, "ground_state": {"method": "r²SCAN+rVV10", "program": "dft", "energy_above_hull_meV_per_atom": 43, "magnetic_order": "none"}, "notes_on_the_results": {"notes": ["Without the coupling, the valence edge at Γ has three levels within 113 meV. With it, the second pair of levels there lies 94 meV lower than the first, and the third 255 meV lower. That fits one threefold level which the crystal field has split, with a split-off energy of 192 meV, though the levels' orbitals weren't examined.", "Without the coupling, the conduction edge isn't a threefold level that lies clear of the other bands, so it gets no split-off energy.", "Spins at the valence edge: the band's two branches lie 16 meV apart. The edge lies 0.054 Å⁻¹ from Γ, where time reversal makes them meet, and 2.4 meV higher than the band there. Near Γ they part by 2αk, with a linear coefficient α of 0.19 eV Å roughly along [1 3 3], 0.12 roughly along [2 −1 1], and next to nothing at right angles to both. The spins circle round the point at right angles to k, in Rashba's pattern. Their component along any one axis makes up at most 80% of their squared length, with each direction of k weighted by its splitting squared. But the spin–orbit field that splits the branches keeps less to one axis than the spins do, since they follow it more fully along some axes than along others. The field's share, which is the largest α² over the sum of α² along α's three principal axes, is 72%, and counts as the overall share. Rashba's pattern makes up 88% of the spins' squared length, with the same weights.", "Spins at the conduction edge: the band's two branches lie 14 meV apart. The edge lies 0.022 Å⁻¹ from Γ, where time reversal makes them meet, and 2.7 meV lower than the band there. Near Γ they part by 2αk, with a linear coefficient α of 0.33 eV Å roughly along [0 1 3], 0.22 roughly along [3 −1 1], and 0.07 at right angles to both. The spins mix Rashba's pattern with Dresselhaus's. Their component along any one axis makes up at most 66% of their squared length, with each direction of k weighted by its splitting squared. Rashba's pattern makes up 84% of the spins' squared length, with the same weights."]}, "run_times": {"this_property": ["r²SCAN single point, 2 runs (6 atoms): 15 s (4×4×4 k-mesh) and 35 s (240 k-points) on 4 vCPUs (Intel Xeon).", "r²SCAN single point with band energies (6 atoms, 4×4×4 k-mesh, bands at 196 k-points): 8 s on 16 vCPUs (Intel Xeon).", "r²SCAN single point with band energies (6 atoms, 4×4×4 k-mesh, bands at 7 k-points): 14 s on 4 vCPUs (Intel Xeon).", "r²SCAN+SOC single point with band energies (6 atoms, 4×4×4 k-mesh, with a search for the band edges over many further k-points): 24 s on 16 vCPUs (Intel Xeon).", "Together these used 13 vCPU-minutes."]}}